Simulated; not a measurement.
{"formula": "Rb2ThF6", "space_group": "P-62m", "property": "point defect", "of": {"defect": "interstitial H"}, "method": {"name": "HSE06 supercell at one k-point, with the atoms held where r²SCAN left them after a search in PBEsol, and corrected for its size", "program": "VASP 6.6.1, with our DFT code for the band gap and the permittivities, and pydefect 0.10.1 for the correction", "known_error": "Hydrogen's levels were 0.09 eV from measured ones on average in eight semiconductors, though in wide gaps it came out deep where a shallow state is also seen."}, "notes": ["Charges from +1 to −1 were calculated, in a supercell of 54 atoms whose images lie 10.3 Å apart. There, at one mean-value k-point, away from Γ, VASP relaxed twelve defect structures with PBEsol, and then, with r²SCAN, the best at each charge that the defect held. A relaxation stops, often at its first step in the second functional, once it is predicted to gain under 4 meV more in the first or 8 meV in the second, and that gain is counted. One that runs out of steps may have up to 50 meV left. The size correction (after Kumagai and Oba) uses a static permittivity of 5.9 to 11.5 by axis.", "Only its likeliest places were calculated, so a lower one may have been missed. Only the nearest neighbours are listed, so longer bonds may be left out.", "The remaining notes are on the crystal's structure and ground state.", "The gap of a halide in r²SCAN is typically 25 to 35% too narrow, by our tests."], "caution": "Some of these results are doubtful; see the notes after them.", "structure": {"cell": {"a": 6.854, "c": 3.837}, "sites": [["Rb", "2c", "1/3", "2/3", 0], ["Th", "1b", 0, 0, 0.5], ["F", "3f", 0.2201, 0, 0], ["F", "3g", 0.6657, 0, 0.5]], "relaxed_in": "r²SCAN", "starting_structure": "a measured one from the Crystallography Open Database"}, "values": {"host_band_gap_eV": 8.72, "stable_charges": [1, -1], "transition_levels": [{"charges": "+1/-1", "above_valence_band_eV": 6.07, "below_conduction_band_eV": 2.66}]}, "ground_state": {"method": "r²SCAN", "program": "our DFT code", "energy_above_hull_meV_per_atom": 0, "magnetic_order": "none"}, "notes_on_the_results": {"notes": ["VASP then ran HSE06 on three of the defect's structures and on the perfect cell, with the atoms held. Those are the states that were stable in r²SCAN or might become so, and the hybrid hasn't tested any other charge. The valence-band top is the perfect cell's highest level, moved by r²SCAN's step from its k-point to the true top, and the gap of 8.7 eV is HSE06's by our DFT code. These values leave out spin–orbit coupling, which narrows the ground state's gap by 0.04 eV.", "As the Fermi level rises through the gap, the defect's charge goes from +1 to −1. (+1/−1) lies 6.07 eV above the valence-band top and 2.66 eV below the conduction-band bottom. It takes more than one electron at once (negative U), and there the charge 0 lies 0.66 eV higher.", "Counting from the valence-band top, the study from r²SCAN's energies, in the same gap, has (+1/−1) at 5.93 eV.", "At a charge of +1, it has 1 F at 1.02 Å, and one F atom has moved 1.1 Å towards it. At a charge of −1, it has 1 Th at 2.15 Å and 5 F at 2.32 to 2.54 Å.", "Much of the conduction-band bottom lies on Th, whose 5f levels r²SCAN misplaces, so the defect's levels are less sure than usual.", "HSE06 often makes so wide a gap too narrow, by a few tenths of an eV or, in the widest, by over 2 eV, so levels may lie further from one edge or both than is given, and one just inside the true gap may be missed."]}, "run_times": {"this_property": ["Our DFT code, r²SCAN single point (9 atoms, 96 k-points): 7 s on 4 vCPUs (AMD EPYC).", "Our DFT code, HSE06 single point with band energies (9 atoms, 45 k-points, bands at 3 k-points): 20 s on 16 vCPUs (AMD EPYC).", "Our DFT code, r²SCAN single point with band energies (9 atoms, 200 k-points, bands at 4 k-points): 10 s on 4 vCPUs (AMD EPYC).", "Our DFT code, r²SCAN DFPT Γ-point phonons, permittivity and Born charges with their ground state (9 atoms, 96 k-points, further k-points of its own for the field's response): 19 s on 16 vCPUs (AMD EPYC).", "pydefect, finite-size charge corrections, 14 runs: 2 to 3 s each on 4 vCPUs (AMD EPYC), summing to 30 s.", "Its runs, timed or not, include those on the perfect crystal, and the semilocal search for the defect's structures."]}}